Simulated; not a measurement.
{"formula": "Ag2Sn3Se8", "space_group": "C2/m", "property": "electric field gradients and quadrupole couplings", "method": {"name": "r²SCAN+rVV10", "program": "dft", "known_error": "In our tests on 74 crystals, 83 quadrupole couplings of various elements lay typically 10% from the measured ones, and within 25% four times in five, though small ones can be far off."}, "notes": ["The gradients are for atoms at rest. Vzz is the tensor's principal value of largest size. A site's number counts its element's sites in the structure's order.", "Spin–orbit coupling is left out, which can move the gradients at and beside Sn. In our tests it moved some heavy elements' by next to nothing, and Bi's in Bi₂Se₃ by over half."], "caution": "Some of these results are doubtful; see the notes after them.", "values": {"sites": {"Ag": {"Vzz_1e21_V_per_m2": -2.28, "asymmetry": 0.07, "Vzz_axis": "towards a neighbouring Se"}, "Sn1": {"Vzz_1e21_V_per_m2": -3.81, "asymmetry": 0.44}, "Sn2": {"Vzz_1e21_V_per_m2": 6.02, "asymmetry": 0.0}, "Se1": {"Vzz_1e21_V_per_m2": 7.76, "asymmetry": 0.48}, "Se2": {"Vzz_1e21_V_per_m2": -21.5, "asymmetry": 0.45}, "Se3": {"Vzz_1e21_V_per_m2": -7.27, "asymmetry": 0.88}}}, "structure": {"cell": {"a": 12.834, "b": 7.585, "c": 6.916, "beta": 98.38}, "sites": [["Ag", "4i", 0.2854, 0, 0.9409], ["Sn", "2a", 0, 0, 0], ["Sn", "4h", 0, 0.2525, 0.5], ["Se", "4i", 0.1204, 0, 0.3544], ["Se", "4i", 0.3804, 0, 0.6189], ["Se", "8j", 0.1301, 0.2328, 0.8527]], "relaxed_in": "r²SCAN+rVV10", "starting_structure": "a calculated one from the Alexandria database"}, "ground_state": {"method": "r²SCAN+rVV10", "program": "dft", "energy_above_hull_meV_per_atom": 92, "magnetic_order": "none"}, "notes_on_the_results": {"notes": ["By Löwdin's projections, Ag's d orbitals hold 9.75 electrons, and dxy + dx²−y² − (dxz + dyz)/2 − dz² is −0.14, with z along the axis of Vzz. These counts move charge from anions to cations, so they compare only between sites with like neighbours, and to about 0.03 electron. A positive imbalance makes Vzz more positive, but uneven p orbitals, which aren't counted, often outweigh it.", "At Sn1, Sn2, Se1, Se2 and Se3, a coarser mesh of k-points may change the gradient by up to a quarter, or by 0.04 × 10²¹ V/m² where it is small.", "Where the asymmetry is near 1, Vzz's sign and axis say little."]}, "run_times": {"this_property": ["r²SCAN+rVV10 single point with electric field gradients, 2 runs (13 atoms): 20 s (288 k-points) and 31 s (560 k-points) on 16 vCPUs (AMD EPYC).", "r²SCAN+rVV10 single point (13 atoms, 288 k-points): 32 s on 16 vCPUs (AMD EPYC).", "Together these used 22 vCPU-minutes."]}}